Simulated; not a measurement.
{"formula": "Sc5Rh", "space_group": "C2/m", "property": "magnetic ordering temperature, exchange couplings and magnons", "method": {"name": "r²SCAN linear response, with a classical Monte Carlo", "program": "The DFT code and UppASD 6.0.2"}, "notes": ["The spins are turned slightly, with all the electrons free to relax, and the energy is mapped on E = −Σ J e·e over pairs of unit vectors, so a positive J favours parallel spins.", "The model leaves out anisotropy, which can hold a collinear order against a small gain.", "The Curie–Weiss temperature is much rougher than an ordering temperature, and can have the wrong sign where couplings compete.", "A coupling's neighbours are the number of such pairs that an atom of its first site has, on average.", "An element's sites are numbered as they come in the structure."], "caution": "The crystal's structure or ground state is in some doubt; see the notes after the results.", "values": {"neel_temperature_K": 116, "mean_field_temperature_K": 231, "curie_weiss_temperature_K": 145, "model_keeps_the_order": false, "magnon_bandwidth_meV": null, "mean_spins_with_what_they_induce_μB": {"Sc1": 0.43, "Sc2": 0.64}, "chief_couplings": [{"pair": "Sc1–Sc2", "distance_Å": 3.28, "neighbours": 4, "spins": "parallel", "J_meV": 11.7}, {"pair": "Sc1–Sc2", "distance_Å": 3.43, "neighbours": 2, "spins": "parallel", "J_meV": 1.2}, {"pair": "Sc1–Sc2", "distance_Å": 4.81, "neighbours": 4, "spins": "parallel", "J_meV": -3.3}, {"pair": "Sc1–Sc2", "distance_Å": 5.92, "neighbours": 4, "spins": "opposed", "J_meV": -2.6}, {"pair": "Sc2–Sc2", "distance_Å": 3.38, "neighbours": 2, "spins": "parallel", "J_meV": 14.8}, {"pair": "Sc2–Sc2", "distance_Å": 3.38, "neighbours": 2, "spins": "parallel", "J_meV": 6.2}, {"pair": "Sc2–Sc2", "distance_Å": 4.75, "neighbours": 1, "spins": "opposed", "J_meV": -7.2}, {"pair": "Sc2–Sc2", "distance_Å": 5.63, "neighbours": 1, "spins": "parallel", "J_meV": -4.7}, {"pair": "Sc1–Sc1", "distance_Å": 3.38, "neighbours": 2, "spins": "parallel", "J_meV": 10.8}]}, "structure": {"cell": {"a": 11.108, "b": 3.377, "c": 7.592, "beta": 111.1}, "sites": [["Sc", "2a", 0, 0, 0], ["Sc", "4i", 0.3304, 0, 0.2005], ["Sc", "4i", 0.3649, 0, 0.629], ["Rh", "2c", 0, 0, 0.5]], "relaxed_in": "r²SCAN", "starting_structure": "a calculated one from the Alexandria database"}, "ground_state": {"method": "r²SCAN", "program": "dft", "energy_above_hull_meV_per_atom": 58, "magnetic_order": "antiferromagnetic"}, "notes_on_the_results": {"notes": ["In this calculation it is a metal. The moment on Sc3 (0.17 μB) counts as induced, and not as a spin. Induced moments are by Hirshfeld's partitioning.", "All of one atom's couplings add up to: Sc1 +67.5, Sc2 +55.1 meV. In such a sum each counts as positive where it favours this order. The model fades them out between 12 and 24 Å, and each sum is of the faded ones, though the chief couplings are given whole. Couplings that aren't listed change these sums markedly. In the model, parallel spins lie 9.9 meV per spin above this order, with the structure held.", "Cooling periodic samples in UppASD finds nothing that counts as another order, but minimising the model's energy in our own scripts finds a coplanar state, such as a spiral, 0.19 meV per spin below this order. That gain is 0.6% of that state's energy. In that state the Sc1–Sc2 pairs at 5.92 Å that are opposed in this order have a mean cosine of −0.69, and the Sc1–Sc2 pairs at 7.60 Å that are opposed in this order have a mean cosine of −0.69.", "In a classical Monte Carlo (UppASD) a sample that wasn't shaped for the lower state orders at 116 K, against 231 K in mean field. That state isn't the collinear order that was calculated, but is nearly level with it and has no net moment either, so those temperatures are taken for the crystal's. Moments this small change their size as they turn, which the model leaves out, so the temperatures may be wrong by a factor of two or more. Couplings that oppose this order cancel 49% of those that favour it. The Monte Carlo's figure is sensitive to errors in that share.", "The response is on a k-mesh of 405 points, with a smearing of 0.1 eV.", "A metal's distant couplings converge slowly. In our test on 142 metals of up to 16 atoms, by the force theorem, a k-mesh 1.5 times as fine, with the couplings faded out by 36 Å, changed the mean-field temperature by a median 1%. It changed those stiffnesses and magnon speeds that we would give as values by a median 3%, and one in ten by over 14%, and it reversed the order's stability against small turns in 9 of the metals.", "The remaining notes are on the crystal's structure and ground state.", "DFT often gives a metal weak moments that the real one lacks, so this one's may not be real."]}, "run_times": {"this_property": ["r²SCAN single point (12 atoms, 60 k-points, spin-polarised, light settings): 26 s on 4 vCPUs (AMD EPYC).", "r²SCAN single point with exchange couplings (12 atoms, 405 k-points, spin-polarised): 32 min on 60 vCPUs (Intel Xeon).", "UppASD, classical Heisenberg Monte Carlo temperature scan with the model's ground state (6 spins and 3,936 couplings per cell, supercells of some thousands of spins): 23 min on 4 vCPUs (AMD EPYC).", "Together these used 33 vCPU-hours."]}}